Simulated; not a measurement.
{"formula": "YCo9Si2", "space_group": "I4_1/amd", "property": "relaxed structure and formation energy", "method": {"name": "r²SCAN", "program": "dft", "known_error": "On magnetic metals in our tests, it missed measured formation enthalpies by 0.08 eV per atom and volumes by 2% on average. Its competing phases and elements may have used one too. Put on one zero, their energies agreed within 0.13 meV per atom in nine of ten, but about one magnetic run in fifty ended in another state."}, "notes": ["A learned potential took the relaxation's first steps, and DFT finished it. No distortion of lower symmetry was looked for, except any that an order of spins or orbitals brings, so the crystal may be unstable against one.", "The hull is built from a list of measured and predicted phases of these elements, in the same method. Most of those were relaxed by a learned potential and then loosely by DFT, which in a few left the potential's cell as it was.", "In our tests the cohesive energies of 22 transition metals missed by 0.4 eV per atom on average, and a compound carries its elements' errors in proportion.", "The states at the Fermi level are averaged over about 0.1 eV.", "A label such as Co1 counts that element's sites, in the structure's order.", "The formation energy is relative to hcp Y (ferromagnetic in r²SCAN, unlike the real metal; the moments lower it by about 40 meV per atom), ferromagnetic fcc Co (lower in r²SCAN than its usual form) and diamond Si.", "Our list of phases has no other structure of this formula, so none was compared.", "r²SCAN puts the magnetic metals Cr, Fe and Co too low in energy beside many of their compounds, so one that has been made can seem unstable, most of all where that element is among its competing phases. In our tests, the formation energies of CoSb, Co₂P, Zr₂Co, HfCo₂, FeGe, FeSi and Cr₃Si lay about 0.1 to 0.2 eV per atom above measured ones, but those of Pt's alloys with Cr or Fe (CrPt₃, FePt, FePt₃ and Fe₃Pt) lay about as far below.", "r²SCAN can give a metal moments that are too large, or that the real one lacks, and can choose the wrong order."], "values": {"formation_energy_eV_per_atom": -0.221, "energy_above_hull_meV_per_atom": 96, "cohesive_energy_eV_per_atom": 4.89, "band_gap_eV": 0.0, "states_at_fermi_level_per_eV_per_atom": 0.7, "unenhanced_sommerfeld_coefficient_mJ_per_K2_per_mol_of_atoms": 1.65, "density_g_per_cm3": 7.65, "volume_Å3_per_atom": 12.22, "magnetic_order": "ferromagnetic", "kind_of_order_is_decided_in_this_method": true, "net_moment_μB_per_formula_unit": 12.79, "dimensions_of_bonding": 3, "is_polar": false, "nearest_neighbours_Å": {"Co–Co": 2.32, "Co–Si": 2.35, "Y–Co": 3.04}, "neighbours": {"Y": "18 Co (8 at 3.04, 8 at 3.07 and 2 at 3.23 Å) and 4 Si at 3.40 Å", "Co1": "4 Si at 2.52 Å, 8 Co at 2.59 Å and 2 Y at 3.23 Å", "Co2": "8 Co at 2.32 to 2.65 Å, 2 Si at 2.35 and 2.36 Å and 2 Y at 3.04 and 3.07 Å", "Si": "10 Co (4 at 2.35, 4 at 2.36 and 2 at 2.52 Å) and 2 Y at 3.40 Å"}, "shortest_distances_of_other_pairs_Å": {"Si–Si": 3.74}, "lowest_mixture_of_other_formulas": [{"formula": "Co", "share_of_atoms": 0.583}, {"formula": "YCo2Si2", "space_group": "I4/mmm", "share_of_atoms": 0.417, "formation_energy_eV_per_atom": -0.76, "structure_is_from": "the Materials Project"}], "energy_above_that_mixture_meV_per_atom": 96}, "structure": {"origin_choice": 2, "cell": {"a": 9.53, "c": 6.457}, "sites": [["Y", "4a", 0, 0.75, 0.125], ["Co", "4b", 0, 0.25, 0.375], ["Co", "32i", 0.1217, 0.0419, 0.1905], ["Si", "8d", 0, 0, 0.5]], "relaxed_in": "r²SCAN", "before_relaxation": {"source": "a calculated one from the Materials Project", "space_group": "I4_1/amd", "origin_choice": 2, "cell": {"a": 9.65, "c": 6.255}, "sites": [["Y", "4a", 0, 0.75, 0.125], ["Co", "4b", 0, 0.25, 0.375], ["Co", "32i", 0.1237, 0.0443, 0.1834], ["Si", "8d", 0, 0, 0.5]]}}, "notes_on_the_results": {"notes": ["The relaxed crystal is itself among the listed phases, one from the Materials Project, and the Materials Project or the COD lists a sample in its space group."]}, "run_times": {"relaxation_and_ground_state": ["The learned potential PET-OMat, first guess at the structure, which DFT may not use (24 atoms): 8 s on 4 vCPUs (AMD EPYC).", "r²SCAN single point, 2 runs (24 atoms): 24 s (160 k-points, light settings) and 32 s (32 k-points, spin-polarised) on 4 vCPUs (AMD EPYC).", "r²SCAN single point, 9 runs (24 atoms, spin-polarised): from 14 s (160 k-points, light settings) to 78 s (320 k-points) on 16 vCPUs (AMD EPYC), summing to 5.7 min.", "r²SCAN relaxation, 3 runs (24 atoms, 160 k-points, spin-polarised): from 62 s (9 steps) to 2.1 min (8 steps) on 16 vCPUs (AMD EPYC), summing to 5.0 min.", "r²SCAN single point, 4 runs (24 atoms, 160 k-points, spin-polarised, light settings): 2.8 to 7.8 min each on 16 vCPUs (AMD EPYC), summing to 19 min.", "r²SCAN single point (48 atoms, 80 k-points, spin-polarised, light settings): 65 min on 32 vCPUs (Intel Xeon).", "r²SCAN single point, with its SCF unconverged (48 atoms, 80 k-points, spin-polarised, light settings): 27 min on 16 vCPUs (AMD EPYC).", "r²SCAN relaxation, with its SCF unconverged (24 atoms, 160 k-points, spin-polarised): 4.9 min on 16 vCPUs (AMD EPYC).", "r²SCAN relaxation (24 atoms, 160 k-points, spin-polarised, 2 steps): 10 min on 16 vCPUs (AMD EPYC).", "r²SCAN single point with band energies (24 atoms, 320 k-points, bands at 89 k-points, spin-polarised): 58 s on 16 vCPUs (AMD EPYC).", "Together these used 54 vCPU-hours."]}}